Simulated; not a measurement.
{"formula": "CsK2Mg2F7", "space_group": "I4/mmm", "property": "effective masses", "method": {"name": "r²SCAN without spin–orbit coupling or phonons, as the bare bands' conductivity masses, averaged over each edge's carriers at 300 K", "program": "The DFT code and BoltzTraP2 26.3.1", "known_error": "In our tests against HSE06 with spin–orbit coupling, r²SCAN's mean masses were 8% off for the electrons of 12 semiconductors and 13% off for the holes of nine, which were mostly too light."}, "notes": ["A carrier's mass is the harmonic mean over directions.", "The distance to the next band is the least at one k-point, among the states within 0.1 eV of the edge.", "Values are capped at 50 mₑ. A heavier mass is only rough, and the interpolation's noise can make it far too light.", "Coordinates of k are in the reciprocal axes of the conventional cell.", "The remaining notes are on the crystal's structure and ground state.", "The gap of a halide in r²SCAN is typically 25 to 35% too narrow, by our tests."], "values": {"electron_mass_mₑ": 0.6, "electron_masses_by_direction_mₑ": {"in the ab plane": 0.56, "along c": 0.71}, "electron_density_of_states_mass_mₑ": 0.59, "effective_density_of_conduction_states_at_300_K_per_cm3": 1.2e+19, "conduction_bottom_at": "Γ", "distance_to_the_next_conduction_band_eV": 1.68, "hole_mass_mₑ": 2.4, "hole_masses_by_direction_mₑ": {"in the ab plane": 1.6, "along c": "over 50"}, "hole_density_of_states_mass_mₑ": 8.0, "effective_density_of_valence_states_at_300_K_per_cm3": 5.7e+20, "valence_top_at": "zone-boundary point k = (0.5, 0.5, 0)", "distance_to_the_next_valence_band_eV": 0.0}, "structure": {"cell": {"a": 4.071, "c": 21.536}, "sites": [["Cs", "2a", 0, 0, 0], ["K", "4e", 0, 0, 0.1877], ["Mg", "4e", 0, 0, 0.4002], ["F", "2b", 0, 0, 0.5], ["F", "4e", 0, 0, 0.3088], ["F", "8g", 0, 0.5, 0.1011]], "relaxed_in": "r²SCAN", "starting_structure": "a calculated one, made by putting other elements into a structure from the Materials Project or the Crystallography Open Database and relaxing it with the learned potential PET-OMat"}, "ground_state": {"method": "r²SCAN", "program": "dft", "energy_above_hull_meV_per_atom": 42, "magnetic_order": "none"}, "notes_on_the_results": {"notes": ["Holes, whose edge lies at the zone-boundary point k = (0.5, 0.5, 0): 1.59 mₑ in the ab plane and 69 along c, with a harmonic mean of 2.36. Their density-of-states mass, with all bands and valleys, is 7.98 mₑ. At the edge's own wavevector, the next band lies 0.01 eV lower. Among the states within 0.1 eV of the edge, that vertical distance falls to zero."]}, "run_times": {"this_property": ["r²SCAN single point with band energies, 3 runs (12 atoms, 64 k-points): from 8 s (bands at 1 k-point) to 14 s (bands at 40 k-points) on 4 vCPUs (Intel Xeon), summing to 34 s.", "r²SCAN single point with band energies, 4 runs (12 atoms, 64 k-points): from 7 s (bands at 178 k-points) to 14 s (bands at 320 k-points) on 16 vCPUs, summing to 47 s.", "BoltzTraP2, band interpolation and Boltzmann transport (12 atoms, 9 bands, 449 irreducible k-points): 17 s on 4 vCPUs (AMD EPYC).", "Together these used 16 vCPU-minutes."]}}